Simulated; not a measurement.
{"formula": "Al2Se3", "space_group": "P2_1/c", "property": "electric field gradients and quadrupole couplings", "method": {"name": "r²SCAN+rVV10", "program": "dft", "known_error": "In our tests on 74 crystals, 83 quadrupole couplings of various elements lay typically 10% from the measured ones, and within 25% four times in five, though small ones can be far off."}, "notes": ["The gradients are for atoms at rest. Vzz is the tensor's principal value of largest size. A coupling is the size of eQVzz/h, for the isotope's tabulated quadrupole moment Q (Stone, IAEA, INDC(NDS)-0833, 2021). A site's number counts its element's sites in the structure's order.", "The remaining notes are on the crystal's structure and ground state.", "The gap in r²SCAN+rVV10 is typically 20 to 30% too narrow, by our tests."], "caution": "Some of these results are doubtful; see the notes after them.", "structure": {"cell": {"a": 6.651, "b": 11.991, "c": 13.11, "beta": 90.26}, "sites": [["Al", "4e", 0.0688, 0.0707, 0.3181], ["Al", "4e", 0.0831, 0.747, 0.812], ["Al", "4e", 0.4197, 0.0916, 0.6958], ["Al", "4e", 0.4298, 0.0927, 0.1725], ["Se", "4e", 0.0749, 0.0813, 0.1306], ["Se", "4e", 0.0811, 0.7387, 0.1355], ["Se", "4e", 0.0919, 0.0918, 0.6093], ["Se", "4e", 0.4131, 0.7414, 0.8951], ["Se", "4e", 0.4165, 0.075, 0.8724], ["Se", "4e", 0.4234, 0.0809, 0.3602]], "relaxed_in": "r²SCAN+rVV10", "starting_structure": "a guess, made by putting other elements into another crystal's structure, and relaxing or resizing it with learned potentials"}, "values": {"sites": {"Al1": {"Vzz_1e21_V_per_m2": -1.72, "asymmetry": 0.5, "Vzz_axis": "towards a neighbouring Se", "isotope": "27Al", "quadrupole_coupling_size_MHz": 6.11, "highest_NQR_line_MHz": 1.76}, "Al2": {"Vzz_1e21_V_per_m2": -1.91, "asymmetry": 0.06, "Vzz_axis": "towards a neighbouring Se", "isotope": "27Al", "quadrupole_coupling_size_MHz": 6.78, "highest_NQR_line_MHz": 2.03}, "Al3": {"Vzz_1e21_V_per_m2": -2.12, "asymmetry": 0.04, "Vzz_axis": "towards a neighbouring Se", "isotope": "27Al", "quadrupole_coupling_size_MHz": 7.5, "highest_NQR_line_MHz": 2.25}, "Al4": {"Vzz_1e21_V_per_m2": -1.81, "asymmetry": 0.66, "Vzz_axis": "towards a neighbouring Se", "isotope": "27Al", "quadrupole_coupling_size_MHz": 6.42, "highest_NQR_line_MHz": 1.8}, "Se1": {"Vzz_1e21_V_per_m2": 6.07, "asymmetry": 1.0}, "Se2": {"Vzz_1e21_V_per_m2": -17.9, "asymmetry": 0.23}, "Se3": {"Vzz_1e21_V_per_m2": -11.5, "asymmetry": 0.1}, "Se4": {"Vzz_1e21_V_per_m2": -11.8, "asymmetry": 0.08}, "Se5": {"Vzz_1e21_V_per_m2": -18.6, "asymmetry": 0.33}, "Se6": {"Vzz_1e21_V_per_m2": 5.96, "asymmetry": 0.93}}}, "ground_state": {"method": "r²SCAN+rVV10", "program": "dft", "energy_above_hull_meV_per_atom": 18, "magnetic_order": "none"}, "notes_on_the_results": {"notes": ["By Löwdin's projections, Al2's p orbital along the axis of Vzz holds 0.57 electrons, and the two across it 0.54 each on average; Al3's p orbital along the axis of Vzz holds 0.58 electrons, and the two across it 0.54 each on average; Al4's p orbital along the axis of Vzz holds 0.57 electrons, and the two across it 0.54 each on average. These counts move charge from anions to cations, so they compare only between sites with like neighbours, and to about 0.03 electron. In our tests an imbalance of under 0.2 electron followed the gradient poorly.", "Where the asymmetry is near 1, Vzz's sign and axis say little.", "The remaining notes are on the crystal's structure and ground state.", "The crystal lies 18 meV per atom above another structure of this formula, one built by analogy with a form of GaCrSe₃, in space group Pnma.", "Another structure of this formula, a measured one (COD 2310488) in space group Cc, lies 12 meV per atom below the crystal."]}, "run_times": {"this_property": ["r²SCAN+rVV10 single point with electric field gradients (40 atoms, 54 k-points): 62 s on 16 vCPUs (Intel Xeon).", "r²SCAN+rVV10 single point (40 atoms, 54 k-points): 44 s on 16 vCPUs (AMD EPYC).", "Together these used 28 vCPU-minutes."]}}